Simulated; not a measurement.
{"formula": "La3AsTe2", "space_group": "C2/m", "property": "electric field gradients and quadrupole couplings", "method": {"name": "r²SCAN+rVV10", "program": "dft", "known_error": "In our tests on 74 crystals, 83 quadrupole couplings of various elements lay typically 10% from the measured ones, and within 25% four times in five, though small ones can be far off."}, "notes": ["The gradients are for atoms at rest. Vzz is the tensor's principal value of largest size. A coupling is the size of eQVzz/h, for the isotope's tabulated quadrupole moment Q (Stone, IAEA, INDC(NDS)-0833, 2021). A site's number counts its element's sites in the structure's order.", "Spin–orbit coupling is left out, which can move the gradients at and beside Te. In our tests it moved some heavy elements' by next to nothing, and Bi's in Bi₂Se₃ by over half."], "caution": "Some of these results are doubtful; see the notes after them.", "structure": {"cell": {"a": 7.765, "b": 13.416, "c": 7.871, "beta": 109.08}, "sites": [["La", "4i", 0.2741, 0, 0.774], ["La", "8j", 0.2488, 0.3255, 0.7701], ["As", "4g", 0, 0.3325, 0], ["Te", "2a", 0, 0, 0], ["Te", "2d", 0, 0.5, 0.5], ["Te", "4h", 0, 0.1611, 0.5]], "relaxed_in": "r²SCAN+rVV10", "starting_structure": "a calculated one from the Alexandria database"}, "values": {"sites": {"La1": {"Vzz_1e21_V_per_m2": 1.95, "asymmetry": 0.25, "isotope": "139La", "quadrupole_coupling_size_MHz": 9.73, "highest_NQR_line_MHz": 2.07}, "La2": {"Vzz_1e21_V_per_m2": 2.21, "asymmetry": 0.38, "isotope": "139La", "quadrupole_coupling_size_MHz": 11.0, "highest_NQR_line_MHz": 2.33}, "As": {"Vzz_1e21_V_per_m2": 0.58, "asymmetry": 0.39, "Vzz_axis": "at 63° to its shortest bond (to La)", "isotope": "75As", "quadrupole_coupling_size_MHz": 4.37, "highest_NQR_line_MHz": 2.24}, "Te1": {"Vzz_1e21_V_per_m2": 0.84, "asymmetry": 0.85}, "Te2": {"Vzz_1e21_V_per_m2": -4.4, "asymmetry": 0.03}, "Te3": {"Vzz_1e21_V_per_m2": 2.12, "asymmetry": 0.32}}}, "ground_state": {"method": "r²SCAN+rVV10", "program": "dft", "energy_above_hull_meV_per_atom": 0, "magnetic_order": "none"}, "notes_on_the_results": {"notes": ["At As, a coarser mesh of k-points changes the gradient by 13%.", "By Löwdin's projections, As's p orbital along the axis of Vzz holds 1.31 electrons, and the two across it 1.31 each on average. These counts move charge from anions to cations, so they compare only between sites with like neighbours, and to about 0.03 electron. In our tests an imbalance of under 0.2 electron followed the gradient poorly.", "At La1, La2, Te1, Te2 and Te3, a coarser mesh of k-points may change the gradient by up to a quarter, or by 0.04 × 10²¹ V/m² where it is small.", "Where the asymmetry is near 1, Vzz's sign and axis say little."]}, "run_times": {"this_property": ["r²SCAN+rVV10 single point with electric field gradients, 2 runs (12 atoms): 21 s (252 k-points) and 36 s (8×8×8 k-mesh) on 16 vCPUs (AMD EPYC).", "r²SCAN+rVV10 single point (12 atoms, 252 k-points): 40 s on 16 vCPUs (AMD EPYC).", "Together these used 26 vCPU-minutes."]}}